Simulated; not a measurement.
{"property": "core-level binding energies and their shifts (XPS)", "surface": "α-cristobalite SiO₂(101) with 4.9 single silanols per nm²", "species": "What this step leaves on the surface.", "step": "Next cycle's ligand exchange, on α-cristobalite SiO₂(101) with 4.9 single silanols per nm²: first ZrCl₄ binds at O–H and loses Cl as HCl; then H₂O replaces the grafted group's Cl with OH, releasing HCl (three times); and in this step HfCl₄ binds at the grafted group's O–H and loses Cl as HCl", "equation": "Zr–O–H* + HfCl₄ → Zr–O–HfCl₃* + HCl", "notation": "A star marks what is bound to the surface. The atoms before a grafted atom count the surface's hydrogens that its ligands have taken, and it may be bonded to more.", "molecules": ["ZrCl₄, zirconium tetrachloride", "H₂O, water", "HfCl₄, hafnium tetrachloride", "HCl, hydrogen chloride"], "series": ["Core levels after a step on α-cristobalite SiO₂(101) with 4.9 single silanols per nm²: first ZrCl₄ binds at O–H and loses Cl as HCl; then H₂O replaces the grafted group's Cl with OH, releasing HCl (three times); and in this step MCl₄ binds at the grafted group's O–H and loses Cl as HCl, changing the central atom M", "Core levels after a step on α-cristobalite SiO₂(101) with 4.9 single silanols per nm²: first ZrCl₄ binds at O–H and loses Cl as HCl; then H₂O replaces the grafted group's Cl with OH, releasing HCl (three times); and in this step HfL₄ binds at the grafted group's O–H and loses L as HL, changing the ligand L", "Core levels after a step on α-cristobalite SiO₂(101) with 4.9 single silanols per nm², at a grafted M–OH: HfCl₄ binds at O–H and loses Cl as HCl, changing the hydroxide or amide that is grafted beneath"], "slab": "The slab was cut from the bulk crystal, with two sheets of tetrahedra. Its lowest layers are held at the bulk's places, and their cut bonds are capped with H. Its top was annealed with the learned potential PET-MAD-S 1.6, and r²SCAN+rVV10 then chose among several forms. Here its cell has 67 O, 32 Si, 17 H, Zr, Hf and 3 Cl in all, on 1.63 nm², which makes 0.61 of the added species per nm².", "definition": "A binding energy is the energy that takes one electron out of that atom's core shell, with the other electrons relaxed and the nuclei held, as in the main line of an X-ray photoelectron spectrum (XPS). It counts from the clean face's vacuum level, with the substrate's own lines held where they are on the clean face, as spectra are aligned in practice. A measured spectrum counts from the sample's Fermi level, and so lies several eV lower, so it's the distances between the lines here, the substrate's included, that compare with one. A shift is this line less the other, so that a positive one is a higher binding energy. Its initial-state part is the change in the depth of the shell's Kohn–Sham level without a hole, and its final-state part is the rest, which is negative where the hole is better screened. Satellites, multiplets and vibrations are left out.", "method": "Plane-wave PAW DFT in VASP 6.6.1, in r²SCAN, HSE06 and PBEsol, all on that one structure, with a cutoff of 450 eV, real-space projectors, Gaussian smearing of 0.05 eV, the Γ point, and the Coulomb kernel cut off across the vacuum. The PAW files are O, Si_GW, H, Zr_sv, Hf_sv_GW and Cl_GW. Each energy is the difference of two self-consistent total energies, with and without the hole (ΔSCF). The hole is spherical and has no spin, and the rest of the core is frozen. The runs have no spin. The electron leaves the slab. Our own classical correction turns the thin slab, with a hole in every cell, into a thick solid with one hole. It treats the hole as a charge in a layered dielectric (after Komsa and Pasquarello, Phys. Rev. Lett. 110, 095505, 2013), whose permittivity is the slab's own answer to a field in r²SCAN. With a hole the bands' fillings are held, with few or no empty bands, so VASP's warnings of too few bands and of their order are expected. The energy is minimised until a step gains under 3 meV, or for at most 16 steps (twice, if those still gain over 30), in PBEsol from the ground state's orbitals, and then in each other functional from the last one's. That aims at the state which grows out of the ground state, though where the hole pulls an empty level down, electrons can drift into it. Charges are Bader's, from critic2, and count the hole's own. They're only a rough guide to a shift, since a hole makes its atom's basin swell, and the border between two atoms of one element moves easily. So a species' gain of Bader electrons overstates what the hole draws from the slab, most of all where its atom is bonded to the surface. A bond here is a distance within about 0.4 Å of the sum of two covalent radii.", "scale": "The calculation gives only differences, so each functional is made to match one measured line of each element, which no shift depends on: Zr 3d5/2 at 178.8 eV from the Fermi level in zirconium (as given by the X-Ray Data Booklet), with HSE06 made to match r²SCAN on ZrCl4 gas instead; Hf 4f7/2 at 14.2 eV from the Fermi level in hafnium (as given by the X-Ray Data Booklet), with HSE06 made to match r²SCAN on HfCl4 gas instead; Cl 2p3/2 at 207.39 eV in HCl gas (as given by Beach, 1985); O 1s at 539.9 eV in H2O gas (as given by Ozaki et al., 2016); Si 2p3/2 at 107.1 eV in SiH4 gas (our estimate from the 107.3 eV that Ozaki et al., 2016 give for Si 2p, which we take for the doublet's centre). ", "known_errors": "Our lab check was on OH, water and small molecules on oxides, half of them on TiO₂. r²SCAN missed 14 measured shifts between two lines of one element in one sample by 0.30 eV on average, or 11% of their mean size (HSE06 by 0.31 eV and PBEsol by 0.29 eV), and by 1.1 at most, and had the right sign in 14 of the 14 of 0.2 eV or more. It missed 4 distances between lines of unlike elements by 0.34 eV on average, or 0.16% (HSE06 by 0.26 eV and PBEsol by 0.53 eV), and by 0.5 at most. That met our own marks. It had no case like this one, with such a species on this sort of substrate, so these values' errors may be larger. A transition metal's own line in a compound is less sure: r²SCAN missed 6 measured shifts of Ti, Cr, Fe and Co between gases by 0.45 eV on average, or 18% (HSE06 by 0.30 eV). The scale of Zr and Hf is set in a metallic crystal, and carries over to other materials less well. On such scales r²SCAN's binding energies of gases were off from measurements by -0.1 to +0.1 eV for Sn, -1.2 to -0.3 eV for Ti, -1.1 to -0.3 eV for Cr, +0.3 to +0.4 eV for Fe and +0.2 to +0.9 eV for Co (at most 0.3%), and no other element was tested. A distance between such a line and another element's has that error too, and shifts between like compounds should be surer. On the molecules by which we chose the PAW files, r²SCAN's shifts differed on average from those of all-electron PySCF, whose whole core relaxes, by 0.05 eV for Zr (2%; 4 molecules; 0.05 eV in the final-state part alone), 0.04 eV for Hf (2%; 3 molecules; 0.25 eV in the final-state part alone), 0.09 eV for Cl (3%; 7 molecules; 0.03 eV in the final-state part alone), 0.03 eV for O (2%; 8 molecules; 0.05 eV in the final-state part alone) and 0.18 eV for Si (7%; 6 molecules; 0.11 eV in the final-state part alone). In tests on a few insulators and semiconductors, a line moved by 0.03 eV on average and 0.16 at most with the holes twice as far apart, at the same coverage (21 holes, in PBEsol); by 0.03 eV on average and 0.10 at most with a thicker slab (9 holes, in PBEsol); by 0.01 eV on average and 0.08 at most with a finer k-mesh (15 holes, in PBEsol); by 0.03 eV on average and 0.13 at most with a cutoff of 600 eV and exact projectors (9 holes, in r²SCAN). Between our thin slabs of one compound, the distance of the substrate's own lines from each other varies by up to about 0.4 eV (0.7 in SrTiO₃). No shift of a surface species from a free molecule was checked against measurements, and such a one also has the error of the face's vacuum level. The lines are for this coverage, and include the field of the species in the other cells. In three PBEsol tests outside metals, a quarter of the coverage moved a line by 0.14 to 0.37 eV, or 14 to 27% of the species' change to the vacuum level. A line also depends on its structure: bonds 0.02 Å shorter moved one molecule's Hf 4f by 0.22 eV.", "substrate": {"about": "Its own lines are of a hole on one atom near the clean slab's middle, which is only 4 Å under its outermost atoms, moved by their initial-state shifts to the mean of that element's atoms there.", "binding_energy_eV": {"Si 2p3/2": {"r²SCAN": 108.64, "HSE06": 108.69, "PBEsol": 108.4}, "O 1s": {"r²SCAN": 537.97, "HSE06": 537.95, "PBEsol": 537.94}}, "electronic_permittivity_in_the_slab's_middle_in_r²SCAN": 2.2, "change_of_the_vacuum_level_from_the_clean_face's_in_r²SCAN_eV": -0.32}, "lines": [{"line": "Zr 3d5/2", "atom": "Zr1", "which_is": "Zr in Cl3H3HfO3Zr, bonded to 3 O, and to 2 O of the surface", "atoms_like_it_with_itself": 1, "bond_lengths_ang": {"O": [1.98, 2.16, 2.18], "surface O": [1.94, 1.99]}, "height_over_the_clean_face's_outermost_heavy_atom_ang": 0.9, "binding_energy_eV": {"r²SCAN": 188.51, "HSE06": 188.59, "PBEsol": 188.1}, "shifts": [{"from": "free ZrCl4's Zr bonded to 4 Cl", "eV": {"r²SCAN": -0.84, "HSE06": -0.77, "PBEsol": -0.85}, "initial-state_part_in_r²SCAN_eV": -0.6, "final-state_part_in_r²SCAN_eV": -0.24}], "in_r²SCAN": {"bader_charge_without_and_with_the_hole_e": [2.67, 2.76], "species'_gain_of_bader_electrons_with_the_hole": 0.49, "correction_for_the_hole's_images_already_included_eV": 2.16}}, {"line": "Hf 4f7/2", "atom": "Hf2", "which_is": "Hf in Cl3H3HfO3Zr, bonded to 2 O and 3 Cl", "atoms_like_it_with_itself": 1, "bond_lengths_ang": {"O": [2.04, 2.14], "Cl": [2.33, 2.34, 2.37]}, "height_over_the_clean_face's_outermost_heavy_atom_ang": 2.4, "binding_energy_eV": {"r²SCAN": 23.51, "HSE06": 23.54, "PBEsol": 23.05}, "shifts": [{"from": "free HfCl4's Hf bonded to 4 Cl", "eV": {"r²SCAN": -0.76, "HSE06": -0.73, "PBEsol": -0.83}, "initial-state_part_in_r²SCAN_eV": -0.18, "final-state_part_in_r²SCAN_eV": -0.58}], "in_r²SCAN": {"bader_charge_without_and_with_the_hole_e": [2.47, 2.52], "species'_gain_of_bader_electrons_with_the_hole": 0.11, "correction_for_the_hole's_images_already_included_eV": 2.31}}, {"line": "Cl 2p3/2", "atom": "Cl3", "which_is": "Cl in Cl3H3HfO3Zr, bonded to Hf", "atoms_like_it_with_itself": 3, "bond_lengths_ang": {"Hf": [2.33]}, "height_over_the_clean_face's_outermost_heavy_atom_ang": 4.7, "binding_energy_eV": {"r²SCAN": 205.27, "HSE06": 205.32, "PBEsol": 205.23}, "shifts": [{"from": "free HfCl4's Cl bonded to Hf", "eV": {"r²SCAN": -0.86, "HSE06": -0.83, "PBEsol": -0.91}, "initial-state_part_in_r²SCAN_eV": -0.32, "final-state_part_in_r²SCAN_eV": -0.54}], "in_r²SCAN": {"bader_charge_without_and_with_the_hole_e": [-0.62, 0.11], "species'_gain_of_bader_electrons_with_the_hole": 0.09, "range_of_the_like_atoms'_initial-state_shifts_from_this_one_eV": [-0.26, 0.02], "correction_for_the_hole's_images_already_included_eV": 2.44}}, {"line": "O 1s", "atom": "O4", "which_is": "O in Cl3H3HfO3Zr, bonded to H, Hf and Zr", "atoms_like_it_with_itself": 2, "bond_lengths_ang": {"H": [0.99], "Hf": [2.04], "Zr": [2.18]}, "hydrogen_bonds": ["donated to O, 1.64 Å from the H"], "height_over_the_clean_face's_outermost_heavy_atom_ang": 1.2, "binding_energy_eV": {"r²SCAN": 538.04, "HSE06": 538.08, "PBEsol": 537.99}, "shifts": [{"from": "the substrate's own line", "eV": {"r²SCAN": 0.06, "HSE06": 0.13, "PBEsol": 0.05}, "initial-state_part_in_r²SCAN_eV": 0.58, "final-state_part_in_r²SCAN_eV": -0.52}, {"from": "free H2O's O bonded to 2 H", "eV": {"r²SCAN": -1.86, "HSE06": -1.82, "PBEsol": -1.91}, "initial-state_part_in_r²SCAN_eV": 1.16, "final-state_part_in_r²SCAN_eV": -3.02}], "in_r²SCAN": {"bader_charge_without_and_with_the_hole_e": [-1.33, -0.8], "species'_gain_of_bader_electrons_with_the_hole": 0.16, "range_of_the_like_atoms'_initial-state_shifts_from_this_one_eV": [0.0, 0.2], "correction_for_the_hole's_images_already_included_eV": 2.21}}, {"line": "O 1s", "atom": "O5", "which_is": "O in Cl3H3HfO3Zr, bonded to H and Zr", "atoms_like_it_with_itself": 1, "bond_lengths_ang": {"H": [0.96], "Zr": [1.98]}, "hydrogen_bonds": ["accepted from O, 1.83 Å from the H"], "height_over_the_clean_face's_outermost_heavy_atom_ang": 1.6, "binding_energy_eV": {"r²SCAN": 538.0, "HSE06": 538.0, "PBEsol": 538.01}, "shifts": [{"from": "the substrate's own line", "eV": {"r²SCAN": 0.03, "HSE06": 0.05, "PBEsol": 0.07}, "initial-state_part_in_r²SCAN_eV": 0.18, "final-state_part_in_r²SCAN_eV": -0.15}, {"from": "free H2O's O bonded to 2 H", "eV": {"r²SCAN": -1.9, "HSE06": -1.9, "PBEsol": -1.89}, "initial-state_part_in_r²SCAN_eV": 0.76, "final-state_part_in_r²SCAN_eV": -2.66}], "in_r²SCAN": {"bader_charge_without_and_with_the_hole_e": [-1.29, -0.83], "species'_gain_of_bader_electrons_with_the_hole": 0.21, "correction_for_the_hole's_images_already_included_eV": 2.21}}, {"line": "O 1s", "atom": "O6", "which_is": "surface O bonded to Si, and to Zr of the species", "atoms_like_it_with_itself": 1, "bond_lengths_ang": {"Si": [1.61], "species Zr": [1.99]}, "height_over_the_clean_face's_outermost_heavy_atom_ang": 0.1, "binding_energy_eV": {"r²SCAN": 537.01, "HSE06": 537.03, "PBEsol": 537.05}, "shifts": [{"from": "the substrate's own line", "eV": {"r²SCAN": -0.96, "HSE06": -0.92, "PBEsol": -0.9}, "initial-state_part_in_r²SCAN_eV": -0.35, "final-state_part_in_r²SCAN_eV": -0.61}], "in_r²SCAN": {"bader_charge_without_and_with_the_hole_e": [-1.46, -0.83], "correction_for_the_hole's_images_already_included_eV": 2.1}}, {"line": "O 1s", "atom": "O7", "which_is": "surface O bonded to Si, and to Zr of the species", "atoms_like_it_with_itself": 1, "bond_lengths_ang": {"Si": [1.62], "species Zr": [1.94]}, "height_over_the_clean_face's_outermost_heavy_atom_ang": -0.4, "binding_energy_eV": {"r²SCAN": 537.31, "HSE06": 537.3, "PBEsol": 537.31}, "shifts": [{"from": "the substrate's own line", "eV": {"r²SCAN": -0.67, "HSE06": -0.65, "PBEsol": -0.63}, "initial-state_part_in_r²SCAN_eV": 0.03, "final-state_part_in_r²SCAN_eV": -0.7}], "in_r²SCAN": {"bader_charge_without_and_with_the_hole_e": [-1.44, -0.83], "correction_for_the_hole's_images_already_included_eV": 2.09}}], "agreement_of_the_functionals": {"shifts_whose_sign_they_agree_on": 7, "shifts_whose_sign_they_disagree_on": 0, "other_shifts_within_0.1_eV_of_zero_in_one_or_more": 2, "their_mean_span": "0.07 eV, or 7% of the shifts' mean size"}, "clean_face's_top_atoms'_binding_energies_in_r²SCAN_eV": ["O bonded to H and Si, 0.3 Å deep: 538.52", "O bonded to 2 Si, 1.3 Å deep: 538.13", "O bonded to 2 Si, 1.9 Å deep: 538.04", "O bonded to 2 Si, 2.9 Å deep: 537.98"], "structure": {"about": "In Å, with z along the outward normal. The atoms with lines are numbered, and the rest of the species and the slab's nearest atoms follow.", "cell_ang": [[12.857, 0.0, 0.0], [-2.052, 12.692, 0.0], [0.0, 0.0, 23.0]], "atoms": ["Zr1 0.00 0.00 0.00", "Hf2 -0.88 -2.99 1.51", "Cl3 -0.41 -3.34 3.77", "O4 0.46 -2.12 0.24", "O5 -0.29 1.82 0.71", "O6 1.78 0.19 -0.87", "O7 -1.42 -0.16 -1.31", "H 0.05 2.44 1.35", "H 1.13 -2.60 -0.31", "O -0.90 -0.87 1.76", "H -1.54 -0.39 2.29", "Cl -0.34 -5.13 0.64", "Cl -3.16 -2.97 1.00", "Si 2.10 0.87 -2.30", "Si -1.71 -0.77 -2.79", "O 2.27 -3.36 -1.22", "H -1.35 2.87 -0.35", "H 3.19 -3.22 -0.94", "O 0.76 1.70 -2.69", "O -1.23 0.33 -3.87", "O -0.82 -2.12 -2.93", "O 2.33 -0.26 -3.44", "O 3.37 1.87 -2.23", "O -3.24 -1.21 -3.02", "H -2.76 -6.01 -0.20", "O -1.98 3.42 -0.85", "Si 2.05 -3.97 -2.73", "O 0.50 -4.32 -2.95", "Si -0.41 1.73 -3.81", "O -2.03 -4.40 -2.26"]}, "run_times": ["the ground state of a slab in VASP, in PBEsol and then r²SCAN and then HSE06, with its answer to a field (121 atoms): 2,081 s on 16 vCPUs (Intel Xeon).", "a core hole of a slab in VASP, in PBEsol and then r²SCAN and then HSE06, 7 runs (121 atoms): 494 to 603 s each on 16 vCPUs (AMD EPYC)."]}